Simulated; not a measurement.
{"formula": "Ba2Ca2BiSbN", "space_group": "I4mm", "property": "plasma frequency and Fermi velocity", "method": {"name": "r²SCAN+rVV10", "program": "The DFT code and BoltzTraP2 26.3.1", "known_error": "In our tests on 28 metals, its plasma frequencies missed the measured ones by 13% in the median and were mostly too high, most of all in the magnets Fe and FeSn, at 1.7 and 2.6 times the measured."}, "notes": ["BoltzTraP2 interpolated the bands from 108 irreducible k-points. The sums over the Fermi surface are at 300 K, without spin–orbit coupling. The plasma frequency is Drude's, unscreened. All electrons are taken to have one mean free path λ, which isn't calculated. Correlations that make electrons heavier are left out."], "values": {"plasma_frequency_eV": 2.29, "rms_fermi_velocity_1e5_m_per_s": 3.63, "resistivity_times_mean_free_path_1e-16_ohm_m2": 35.7, "lowest_plasma_frequency_eV": 1.98, "highest_plasma_frequency_eV": 2.43, "resistivity_times_mean_free_path_along_best_axis_1e-16_ohm_m2": 32.6, "resistivity_times_mean_free_path_along_worst_axis_1e-16_ohm_m2": 43.8}, "structure": {"cell": {"a": 4.974, "c": 17.603}, "sites": [["Ba", "2a", 0, 0, 0], ["Ba", "2a", 0, 0, 0.3228], ["Ca", "4b", 0, 0.5, 0.1591], ["Bi", "2a", 0, 0, 0.7891], ["Sb", "2a", 0, 0, 0.5337], ["N", "2a", 0, 0, 0.1609]], "relaxed_in": "r²SCAN+rVV10", "starting_structure": "a calculated one from the Open Quantum Materials Database"}, "ground_state": {"method": "r²SCAN+rVV10", "program": "dft", "energy_above_hull_meV_per_atom": 64, "magnetic_order": "none"}, "notes_on_the_results": {"notes": ["The plasma frequency is 2.43 eV in the ab plane and 1.98 along c, with a root mean square of 2.29. On their own k-mesh, these sums have 0.48 states per eV and atom at the Fermi level.", "The resistivity times λ is 32.6 × 10⁻¹⁶ Ω m² in the ab plane and 43.8 along c, with a harmonic mean of 35.7."]}, "run_times": {"this_property": ["r²SCAN+rVV10 single point with band energies (7 atoms, 243 k-points, bands at 46 k-points): 22 s on 4 vCPUs (AMD EPYC).", "r²SCAN+rVV10 single point with band energies, 2 runs (7 atoms, 243 k-points): 12 s (bands at 108 k-points) and 19 s (bands at 320 k-points) on 16 vCPUs (AMD EPYC).", "BoltzTraP2, band interpolation and Boltzmann transport, 2 runs (7 atoms, 5 bands): 3 s (46 irreducible k-points) and 3 s (108 irreducible k-points) on 4 vCPUs (Intel Xeon).", "Together these used 10 vCPU-minutes."]}}